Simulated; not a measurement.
{"formula": "YMgB14", "space_group": "Imma", "property": "optical response and colour of a metal", "method": {"name": "r²SCAN", "program": "dft", "known_error": "In our tests on 21 metals, its reflectance near 633 nm missed the measured one by 4 percentage points in the median, but by 19 to 28 in copper, TiN and AuAl₂, and in an earlier test by 38 in VN."}, "notes": ["The spectrum is that of independent particles, without local fields or spin–orbit coupling. The free electrons' damping isn't calculated, but taken as 0.1 eV. The transitions between bands are smeared by 0.1 eV, and their lifetimes, which would smooth peaks and dips, are left out.", "A reflectance is a flat surface's at normal incidence, and the colour is that of its mirror reflection in daylight. They and ε are means over polarisations. The film is free-standing and has that mean ε, and the sunlight is AM1.5G. The sphere is far smaller than the wavelength, and a value for a range is a mean over photon energy. The dip is the lowest clear local minimum from 390 to 750 nm, and its place is only rough.", "The lowest plasmon is taken as the first energy at which ε₁ rises through zero with an ε₂ under 2, or under 5 if that zero is sharp."], "values": {"unscreened_plasma_energy_of_free_electrons_eV": 2.64, "least_unscreened_plasma_energy_over_polarisations_eV": 1.83, "polarisation_of_plasmon_and_onset": "along b", "lowest_plasmon_eV": null, "interband_onset_eV": null, "reflectance_percent": {"450 nm": 30, "550 nm": 24, "633 nm": 22, "650 nm": 23}, "permittivity_at_633_nm": {"ε1": 5.9, "ε2": 3.2}, "dip_in_reflectance": {"wavelength_nm": 610, "reflectance_percent": 22}, "interband_ε2": {"0.5 eV": 14, "0.75 eV": 12, "1 eV": 6.7, "1.25 eV": 5.9, "1.5 eV": 6.1, "2 eV": 2.9, "3 eV": 4.6, "5 eV": 9.6}, "colour_CIELAB": {"L*": 57, "a*": -2, "b*": -8, "C*": 9}, "sunlight_absorbed_by_an_opaque_piece_percent": 69, "daylight_through_a_10_nm_film_percent": 69, "width_of_hyperbolic_range_eV": 0.0, "absorption_of_a_small_sphere_in_water_um2_per_um3": {"400 to 700 nm": 5.4, "700 to 1350 nm": 9.0}, "mean_interband_ε2_from_800_to_2500_nm": 8.5}, "structure": {"cell": {"a": 5.928, "b": 10.625, "c": 8.242}, "sites": [["Y", "4e", 0, 0.25, 0.6417], ["Mg", "4c", 0.25, 0.25, 0.25], ["B", "8h", 0, 0.0842, 0.1704], ["B", "8h", 0, 0.1363, 0.3753], ["B", "8h", 0, 0.1668, 0.9698], ["B", "16j", 0.1593, 0.061, 0.839], ["B", "16j", 0.248, 0.0769, 0.0466]], "relaxed_in": "r²SCAN", "starting_structure": "a calculated one from the Alexandria database"}, "ground_state": {"method": "r²SCAN", "program": "dft", "energy_above_hull_meV_per_atom": 41, "magnetic_order": "none"}, "notes_on_the_results": {"notes": ["The free electrons' plasma energy is 2.64 eV (2.6 along a, 3.3 along b and 1.8 along c). The plasmon is given for light polarised along b, where the crystal conducts best. That polarisation's ε₁ first rises through zero at 1.08 eV, but with an ε₂ of 5.9 that is too damped to count as a plasmon. That polarisation has no plasmon up to 20 eV.", "Up to 8 eV, the mean ε₂ of the transitions between bands has a local peak of 13 at 6.2 eV. For light polarised along b, the ε₂ of the transitions between bands is already over 1 at 0.3 eV, the lowest energy that is looked at, so no onset is given.", "At 633 nm, depending on the polarisation, it reflects 19% along a, 24% along b and 23% along c, a contrast of 5 points.", "Between 0.5 and 5 eV, a small sphere of it in water absorbs with its most prominent peak at 1.00 eV, where its cross-section for each volume is 11 μm² per μm³ and ε is −1.6 + 7.1i for the polarisation that absorbs most. By 5 eV that cross-section has risen further, to 23. The sphere's plasmon needs ε₁ near −3.5 and a small ε₂.", "From 6.62 eV to 8 eV, the highest that is looked at, ε₁ is negative for one polarisation and positive for another, and that is the widest of several such stretches. But to count as hyperbolic it has to be larger in size than ε₂ in both, and no such range is 0.05 eV wide. Within that stretch it comes nearest at 7.39 eV, where ε is 0.93 + 10i along a, −0.82 + 9.0i along b and 0.09 + 9.3i along c.", "The remaining notes are on the crystal's structure and ground state.", "The ground state's Fermi level lies about 1.6 eV above a gap of about 0.6 eV, with 2 electrons between them for every 32 atoms."]}, "run_times": {"this_property": ["r²SCAN single point with independent-particle optics (32 atoms, 256 k-points, 128-point k-mesh for the optics, 168 bands, k·p interpolation between the k-points): 49 s on 16 vCPUs (AMD EPYC)."]}}